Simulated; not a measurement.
{"formula": "MgNiIr4Ga2", "space_group": "P4/mmm", "property": "Mössbauer parameters", "of": {"nucleus": "193Ir"}, "method": {"name": "r²SCAN", "program": "dft", "known_error": "These runs use the DFT code's usual PAW data, as the ground state did."}, "notes": ["The hyperfine field rests on the calculated magnetic order, leaves out its orbital and dipolar parts, which can be as large, and isn't given as a value. It has hardly been tested at this nucleus, and may be several times off.", "Spin–orbit coupling is left out, which can move the gradients at and beside Ir. In our tests it moved some heavy elements' by next to nothing, and Bi's in Bi₂Se₃ by over half.", "The gradients are those of the magnetic state, whose order, uneven filling of the orbitals or slight distortion can give a site a gradient or an asymmetry that the structure's symmetry forbids.", "Where the asymmetry is near 1, the signs and Vzz's axis say little.", "The remaining notes are on the crystal's structure and ground state.", "r²SCAN can give a metal moments that are too large, or that the real one lacks, and can choose the wrong order."], "values": {"sites": {"Ir": {"isomer_shift_mm_per_s": -0.83, "quadrupole_splitting_mm_per_s": 0.15, "Vzz_1e21_V_per_m2": 0.9, "asymmetry": 0.82, "Vzz_axis": "at right angles to c", "contact_hyperfine_field_T": null}}}, "structure": {"cell": {"a": 4.252, "c": 6.024}, "sites": [["Mg", "1a", 0, 0, 0], ["Ni", "1d", 0.5, 0.5, 0.5], ["Ir", "4i", 0, 0.5, 0.2597], ["Ga", "1b", 0, 0, 0.5], ["Ga", "1c", 0.5, 0.5, 0]], "relaxed_in": "r²SCAN", "starting_structure": "a calculated one from the Open Quantum Materials Database"}, "ground_state": {"method": "r²SCAN", "program": "dft", "energy_above_hull_meV_per_atom": 27, "magnetic_order": "ferromagnetic"}, "notes_on_the_results": {"notes": ["The parameters are for atoms at rest. Velocities are for the γ ray of 73 keV. The splitting has the sign of eQVzz, for the ground level's tabulated quadrupole moment Q of +751 mb (Stone, IAEA, INDC(NDS)-0833, 2021).", "At Ir, a coarser mesh of k-points changes the quadrupole splitting by 0.03 mm/s.", "At Ir the calculation gives a contact hyperfine field of −27.9 T, counted as positive along the crystal's net spin moment.", "By Löwdin's projections in the DFT code, Ir's d orbitals hold 8.21 electrons, and dxy + dx²−y² − (dxz + dyz)/2 − dz² is +0.11, with z along the axis of Vzz. These counts move charge from anions to cations, so they compare only between sites with like neighbours, and to about 0.03 electron. A positive imbalance makes Vzz more positive, but uneven p orbitals, which aren't counted, often outweigh it.", "The isomer shift is against Ir metal, from the density at the nucleus by a straight line that is fitted to the measured shifts of 7 sites. So few sites make the known error itself unsure, and five of them are complex ions, which we calculated in salts of our own choice."]}, "run_times": {"this_property": ["r²SCAN single point with electric field gradients (8 atoms, 3,528 k-points, spin-polarised): 50 s on 16 vCPUs (Intel Xeon).", "r²SCAN single point with electric field gradients on a coarser k-mesh as a check (8 atoms, 1,694 k-points, spin-polarised): 58 s on 4 vCPUs (Intel Xeon).", "r²SCAN single point (8 atoms, 768 k-points, spin-polarised): 90 s on 4 vCPUs (AMD EPYC).", "Together these used 23 vCPU-minutes."]}}